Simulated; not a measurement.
{"formula": "CaHCl", "space_group": "P4/nmm", "property": "Seebeck coefficient against doping and temperature", "of": {"carriers": "holes"}, "method": {"name": "Boltzmann equation at a constant relaxation time, on r²SCAN's bands with spin–orbit coupling", "program": "The DFT code and BoltzTraP2 26.3.1", "known_error": "In our only tests with gaps over 1 eV in r²SCAN, on three oxides and TiCoSb, whose gaps reach 2.2 eV, it fell short of all 14 measured coefficients, typically by a third."}, "notes": ["BoltzTraP2 interpolated the bands from 119 k-points that symmetry leaves distinct, and misses further points near the edges by about 1 meV.", "Each mass is that of one parabolic band with as many holes and the same conductivity or Seebeck coefficient.", "The values without an axis are for grains of all orientations side by side.", "While one sign of carrier conducts, the coefficient depends on how the relaxation time changes with energy, and not on its length. The second set of values has scattering in proportion to the density of states, which in doped crystals missed measurements by more, nearly always falling short, and sometimes had the wrong sign.", "Doping only moves the Fermi level in the static crystal's bands, which is crude at 10²¹ per cm³. Phonon drag and polarons are left out, and whether the crystal can be so doped or so heated isn't calculated.", "The remaining notes are on the crystal's structure and ground state.", "The gap in r²SCAN is typically 20 to 30% too narrow, by our tests."], "caution": "Some of these results are doubtful; see the notes after them.", "values": {"net_doping_per_cm3": [1e+18, 1e+19, 1e+20, 1e+21], "seebeck_coefficient_microvolt_per_K": {"300 K": [743, 545, 346, 142], "600 K": [789, 590, 392, 189], "900 K": [815, 617, 418, 217]}, "seebeck_coefficient_with_scattering_by_density_of_states_microvolt_per_K": {"300 K": [754, 556, 357, 156], "600 K": [798, 600, 401, 196], "900 K": [817, 619, 420, 216]}, "seebeck_coefficient_by_axis_microvolt_per_K": {"a": {"300 K": [748, 550, 350, 145], "600 K": [791, 592, 394, 190], "900 K": [815, 616, 418, 216]}, "c": {"300 K": [681, 482, 284, 88], "600 K": [742, 544, 346, 155], "900 K": [822, 624, 427, 247]}}, "conductivity_over_relaxation_time_1e18_per_ohm_m_s": {"300 K": [0.005, 0.05, 0.51, 5.6], "600 K": [0.0057, 0.057, 0.57, 6.0], "900 K": [0.006, 0.06, 0.6, 6.2]}, "conductivity_over_relaxation_time_by_axis_1e18_per_ohm_m_s": {"a": {"300 K": [0.007, 0.07, 0.71, 8.0], "600 K": [0.0082, 0.082, 0.83, 8.7], "900 K": [0.0087, 0.087, 0.87, 9.0]}, "c": {"300 K": [0.001, 0.01, 0.098, 0.74], "600 K": [0.00073, 0.0073, 0.072, 0.62], "900 K": [0.00068, 0.0068, 0.068, 0.65]}}, "fermi_level_below_the_valence_band_top_eV": {"300 K": [-0.16, -0.1, -0.04, 0.04], "600 K": [-0.36, -0.24, -0.12, 0.02], "900 K": [-0.58, -0.4, -0.22, -0.01]}, "conductivity_mass_in_electron_masses": {"300 K": [5.6, 5.6, 5.6, 5.1], "600 K": [4.9, 4.9, 4.9, 4.7], "900 K": [4.7, 4.7, 4.7, 4.6]}, "seebeck_mass_in_electron_masses": {"300 K": [6.9, 6.9, 6.8, 5.7], "600 K": [4.9, 4.9, 4.9, 4.3], "900 K": [4.0, 4.0, 4.0, 3.7]}, "highest_power_factor_over_relaxation_time_1e10_W_per_m_K2_s": {"300 K": 12, "600 K": 21, "900 K": 29}, "doping_at_that_power_factor_per_cm3": {"300 K": 8e+20, "600 K": 1e+21, "900 K": 1e+21}, "seebeck_coefficient_at_that_power_factor_microvolt_per_K": {"300 K": 167, "600 K": 189, "900 K": 217}, "gap_of_these_bands_eV": 4.25}, "structure": {"origin_choice": 2, "cell": {"a": 3.806, "c": 6.914}, "sites": [["Ca", "2c", 0.25, 0.25, 0.1914], ["H", "2a", 0.75, 0.25, 0], ["Cl", "2c", 0.25, 0.25, 0.6532]], "relaxed_in": "r²SCAN", "starting_structure": "a calculated one from the Materials Project"}, "ground_state": {"method": "r²SCAN", "program": "dft", "energy_above_hull_meV_per_atom": 0, "magnetic_order": "none"}, "notes_on_the_results": {"notes": ["The holes are so heavy that they may hop rather than move in bands, which the calculation assumes.", "The bands have a gap of 4.25 eV, against a gap of 4.25 eV without spin–orbit coupling.", "Within 0.3 eV of their top, the valence bands have maxima at Z (one valley). Valleys with a barrier of under 15 meV between them count as one.", "The highest power factor is sought among the dopings of 10¹⁷ to 10²¹ per cm³ that give the coefficient the carriers' own sign, and leave the Fermi level within 0.5 eV of the gap. At 600 and 900 K it is still rising at one of those limits."]}, "run_times": {"this_property": ["r²SCAN+SOC single point with band energies, 2 runs (6 atoms, 100 k-points): 12 s (bands at 50 k-points) and 12 s (bands at 20 k-points) on 4 vCPUs.", "r²SCAN+SOC single point with band energies (6 atoms, 100 k-points, bands at 69 k-points): 7 s on 16 vCPUs (AMD EPYC).", "BoltzTraP2, band interpolation and Boltzmann transport (6 atoms, 4 bands, 119 irreducible k-points): 5 s on 4 vCPUs (AMD EPYC).", "BoltzTraP2, band interpolation and search for valleys (6 atoms, 4 bands, 119 irreducible k-points): 3 s on 4 vCPUs (AMD EPYC).", "Together these used 4.0 vCPU-minutes."]}}